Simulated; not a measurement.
{"formula": "La8Y2Mg", "space_group": "C2/m", "property": "electric field gradients and quadrupole couplings", "method": {"name": "r²SCAN", "program": "dft", "known_error": "In our tests on 74 crystals, 83 quadrupole couplings of various elements lay typically 10% from the measured ones, and within 25% four times in five, though small ones can be far off."}, "notes": ["The gradients are for atoms at rest. Vzz is the tensor's principal value of largest size. A coupling is the size of eQVzz/h, for the isotope's tabulated quadrupole moment Q (Stone, IAEA, INDC(NDS)-0833, 2021). A site's number counts its element's sites in the structure's order."], "caution": "Some of these results are doubtful; see the notes after them.", "structure": {"cell": {"a": 17.324, "b": 5.836, "c": 9.207, "beta": 121.44}, "sites": [["La", "4i", 0.0835, 0, 0.4369], ["La", "4i", 0.1806, 0, 0.9382], ["La", "4i", 0.3701, 0, 0.8346], ["La", "4i", 0.4325, 0, 0.2798], ["Y", "4i", 0.2677, 0, 0.3944], ["Mg", "2a", 0, 0, 0]], "relaxed_in": "r²SCAN", "starting_structure": "a calculated one from the Alexandria database"}, "values": {"sites": {"La1": {"Vzz_1e21_V_per_m2": -8.96, "asymmetry": 0.6, "Vzz_axis": "towards a neighbouring Mg", "isotope": "139La", "quadrupole_coupling_size_MHz": 44.6, "highest_NQR_line_MHz": 9.19}, "La2": {"Vzz_1e21_V_per_m2": -10.8, "asymmetry": 0.95, "Vzz_axis": "at 18° to its shortest bond (to Mg)", "isotope": "139La", "quadrupole_coupling_size_MHz": 53.8, "highest_NQR_line_MHz": 10.4}, "La3": {"Vzz_1e21_V_per_m2": 7.74, "asymmetry": 0.27, "Vzz_axis": "along its bonds to La and Y", "isotope": "139La", "quadrupole_coupling_size_MHz": 38.6, "highest_NQR_line_MHz": 8.2}, "La4": {"Vzz_1e21_V_per_m2": -5.51, "asymmetry": 0.47, "Vzz_axis": "along a", "isotope": "139La", "quadrupole_coupling_size_MHz": 27.4, "highest_NQR_line_MHz": 5.74}, "Y": {"Vzz_1e21_V_per_m2": -4.79, "asymmetry": 0.43}, "Mg": {"Vzz_1e21_V_per_m2": -0.51, "asymmetry": 0.31, "isotope": "25Mg", "quadrupole_coupling_size_MHz": 2.46, "highest_NQR_line_MHz": 0.725}}}, "ground_state": {"method": "r²SCAN", "program": "dft", "energy_above_hull_meV_per_atom": 70, "magnetic_order": "none", "kind_of_order_is_decided_in_this_method": false}, "notes_on_the_results": {"notes": ["At Y and Mg, a coarser mesh of k-points may change the gradient by up to a quarter, or by 0.04 × 10²¹ V/m² where it is small.", "Where the asymmetry is near 1, Vzz's sign and axis say little."]}, "run_times": {"this_property": ["r²SCAN single point with electric field gradients, 2 runs (11 atoms): 21 s (240 k-points) and 58 s (540 k-points) on 16 vCPUs (Intel Xeon)."]}}